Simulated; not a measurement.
{"formula": "ScTiCu4Ga2", "space_group": "P4/mmm", "property": "plasma frequency and Fermi velocity", "method": {"name": "r²SCAN", "program": "The DFT code and BoltzTraP2 26.3.1", "known_error": "In our tests on 28 metals, its plasma frequencies missed the measured ones by 13% in the median and were mostly too high, most of all in the magnets Fe and FeSn, at 1.7 and 2.6 times the measured."}, "notes": ["BoltzTraP2 interpolated the bands from 180 irreducible k-points. The sums over the Fermi surface are at 300 K, without spin–orbit coupling. The plasma frequency is Drude's, unscreened. All electrons are taken to have one mean free path λ, which isn't calculated. Correlations that make electrons heavier are left out."], "values": {"plasma_frequency_eV": 4.24, "rms_fermi_velocity_1e5_m_per_s": 6.24, "resistivity_times_mean_free_path_1e-16_ohm_m2": 17.5, "lowest_plasma_frequency_eV": 4.17, "highest_plasma_frequency_eV": 4.37, "resistivity_times_mean_free_path_along_best_axis_1e-16_ohm_m2": 17.3, "resistivity_times_mean_free_path_along_worst_axis_1e-16_ohm_m2": 17.6}, "structure": {"cell": {"a": 4.274, "c": 6.045}, "sites": [["Sc", "1a", 0, 0, 0], ["Ti", "1d", 0.5, 0.5, 0.5], ["Cu", "4i", 0, 0.5, 0.262], ["Ga", "1b", 0, 0, 0.5], ["Ga", "1c", 0.5, 0.5, 0]], "relaxed_in": "r²SCAN", "starting_structure": "a calculated one from the Open Quantum Materials Database"}, "ground_state": {"method": "r²SCAN", "program": "dft", "energy_above_hull_meV_per_atom": 10, "magnetic_order": "none"}, "notes_on_the_results": {"notes": ["The plasma frequency is 4.17 eV in the ab plane and 4.37 along c, with a root mean square of 4.24. On their own k-mesh, these sums have 0.24 states per eV and atom at the Fermi level.", "The resistivity times λ is 17.6 × 10⁻¹⁶ Ω m² in the ab plane and 17.3 along c, with a harmonic mean of 17.5."]}, "run_times": {"this_property": ["r²SCAN single point with band energies, 2 runs (8 atoms, 392 k-points): 15 s (bands at 75 k-points) and 24 s (bands at 180 k-points) on 4 vCPUs (AMD EPYC).", "r²SCAN single point with band energies (8 atoms, 392 k-points, bands at 320 k-points): 12 s on 16 vCPUs (AMD EPYC).", "BoltzTraP2, band interpolation and Boltzmann transport, 2 runs (8 atoms, 3 bands): 5 s (75 irreducible k-points) and 5 s (180 irreducible k-points) on 4 vCPUs (AMD EPYC).", "Together these used 6.5 vCPU-minutes."]}}